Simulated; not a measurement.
{"formula": "MgZrPt2Al2", "space_group": "P-3m1", "property": "relaxed structure and formation energy", "method": {"name": "r²SCAN", "program": "dft", "known_error": "On alloys and other crystals with few anions or none in our tests, it missed measured formation enthalpies by 0.05 eV per atom and volumes by 1.5% on average. Its competing phases and elements may have used any of our builds. Put on one zero, their energies agreed within 0.13 meV per atom in nine of ten, but about one magnetic run in fifty ended in another state."}, "notes": ["A learned potential took the relaxation's first steps, and DFT finished it. No distortion of lower symmetry was looked for, except any that an order of spins or orbitals brings, so the crystal may be unstable against one.", "The values with spin–orbit coupling rest on a further run, with no atom moved. All the others leave it out.", "The hull is built from a list of measured and predicted phases of these elements, in the same method. Most of those were relaxed by a learned potential and then loosely by DFT, which in a few left the potential's cell as it was.", "In our tests the cohesive energies of 22 transition metals missed by 0.4 eV per atom on average, and a compound carries its elements' errors in proportion.", "The states at the Fermi level are averaged over about 0.1 eV.", "The formation energy is relative to hcp Mg, ω-Zr (lower in r²SCAN than its usual form), fcc Pt and fcc Al.", "Our list of phases has no other structure of this formula, so none was compared."], "values": {"formation_energy_eV_per_atom": -0.961, "energy_above_hull_meV_per_atom": 68, "cohesive_energy_eV_per_atom": 5.29, "band_gap_eV": 0.0, "states_at_fermi_level_per_eV_per_atom": 0.45, "unenhanced_sommerfeld_coefficient_mJ_per_K2_per_mol_of_atoms": 1.07, "density_g_per_cm3": 9.27, "volume_Å3_per_atom": 16.71, "magnetic_order": "none", "formation_energy_with_spin_orbit_eV_per_atom": -0.953, "band_gap_with_spin_orbit_eV": 0.0, "states_at_fermi_level_with_spin_orbit_per_eV_per_atom": 0.44, "dimensions_of_bonding": 3, "is_polar": false, "nearest_neighbours_Å": {"Pt–Al": 2.54, "Mg–Al": 2.84, "Zr–Pt": 2.95}, "neighbours": {"Mg": "6 Al at 2.84 Å, 6 Pt at 2.94 Å and 2 Zr at 3.02 Å", "Zr": "6 Pt at 2.95 Å, 2 Mg at 3.02 Å and 6 Al at 3.06 Å", "Pt": "5 Al (3 at 2.54, 1 at 2.79 and 1 at 3.25 Å), 3 Mg at 2.94 Å and 3 Zr at 2.95 Å", "Al": "5 Pt (3 at 2.54, 1 at 2.79 and 1 at 3.25 Å), 3 Mg at 2.84 Å and 3 Zr at 3.06 Å"}, "shortest_distances_of_other_pairs_Å": {"Al–Al": 3.62, "Pt–Pt": 3.92}, "lowest_mixture_of_other_formulas": [{"formula": "MgPtAl", "space_group": "Pnma", "share_of_atoms": 0.5, "formation_energy_eV_per_atom": -0.919, "structure_is_by_analogy": true}, {"formula": "ZrPtAl", "space_group": "P-62c", "share_of_atoms": 0.5, "formation_energy_eV_per_atom": -1.139, "structure_is_from": "the Materials Project"}], "energy_above_that_mixture_meV_per_atom": 68}, "structure": {"cell": {"a": 4.381, "c": 6.033}, "sites": [["Mg", "1a", 0, 0, 0], ["Zr", "1b", 0, 0, 0.5], ["Pt", "2d", "1/3", "2/3", 0.2478], ["Al", "2d", "1/3", "2/3", 0.7857]], "relaxed_in": "r²SCAN", "before_relaxation": {"source": "a calculated one from the Alexandria database", "space_group": "P-3m1", "cell": {"a": 4.409, "c": 6.054}, "sites": [["Mg", "1a", 0, 0, 0], ["Zr", "1b", 0, 0, 0.5], ["Pt", "2d", "1/3", "2/3", 0.2479], ["Al", "2d", "1/3", "2/3", 0.7814]]}}, "notes_on_the_results": {"notes": ["No lower state came from starting with parallel or opposed spins."]}, "run_times": {"relaxation_and_ground_state": ["The learned potential PET-MAD, first guess at the structure, which DFT may not use (6 atoms): 11 s on 4 vCPUs (AMD EPYC).", "r²SCAN single point, 7 runs: from 6 s (6 atoms, 384 k-points, light settings) to 43 s (12 atoms, 192 k-points, spin-polarised, light settings) on 4 vCPUs (Intel Xeon), summing to 2.1 min.", "r²SCAN single point, 2 runs (12 atoms, 192 k-points, spin-polarised, light settings): 15 to 24 s each on 16 vCPUs (Intel Xeon).", "r²SCAN relaxation (6 atoms, 450 k-points, 6 steps): 16 s on 4 vCPUs (Intel Xeon).", "r²SCAN single point with band energies (6 atoms, 486 k-points, bands at 231 k-points): 37 s on 4 vCPUs (Intel Xeon).", "r²SCAN single point with density of states (6 atoms, 240 k-points, 1,920-point k-mesh for the density of states): 24 s on 4 vCPUs (Intel Xeon).", "r²SCAN+SOC single point with density of states (6 atoms, 240 k-points, 1,920-point k-mesh for the density of states): 28 s on 16 vCPUs (Intel Xeon).", "Together these used 32 vCPU-minutes."]}}